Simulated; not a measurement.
{"formula": "BaCaMgSbAs", "space_group": "Cmc2_1", "property": "electronic permittivity and Born charges", "method": {"name": "HSE06 perturbation theory, with the ions held, on the structure from r²SCAN+rVV10", "program": "dft", "known_error": "In our tests of HSE06 on 19 crystals without moments, the electronic permittivity was typically 2% from the measured one, and at worst 35% too low."}, "notes": ["The indices and the reflectance, at normal incidence, hold well below the gap and above the vibrations, and the polarisability is by Clausius and Mossotti's relation. A single permittivity is a mean over directions, and the single index and the reflectance follow from the mean electronic permittivity. The principal indices are listed lowest first, and the birefringence is their spread.", "Tensors have x along a and y in the plane of a and b, and a Born tensor is that of the atom at its site's listed position, with a row for each direction of the field.", "The structure's stability wasn't tested in HSE06.", "The values leave out spin–orbit coupling.", "The remaining notes are on the crystal's structure and ground state.", "Without spin–orbit coupling, a narrow gap in r²SCAN+rVV10 of a compound of Sb, Te, Hg or Tl can be too wide as well as too narrow."], "caution": "Some of these results are doubtful; see the notes after them.", "values": {"electronic_permittivity": 8.33, "refractive_index": 2.89, "principal_refractive_indices": [2.847, 2.903, 2.909], "birefringence": 0.062, "reflectance_below_the_gap": 0.236, "electronic_polarisability_Å3_per_formula_unit": 25.8, "electronic_permittivity_tensor": [[8.43, 0, 0], [0, 8.46, 0], [0, 0, 8.1]], "born_charges_e": [{"site": "Ba", "mean": 2.66, "tensor": [[2.4, 0, 0], [0, 3.24, 0.19], [0, 0.29, 2.35]]}, {"site": "Ca", "mean": 2.12, "tensor": [[2.44, 0, 0], [0, 1.8, 0.22], [0, 0.2, 2.11]]}, {"site": "Mg", "mean": 1.61, "tensor": [[1.76, 0, 0], [0, 1.49, 0.19], [0, -0.04, 1.57]]}, {"site": "Sb", "mean": -3.12, "tensor": [[-3.05, 0, 0], [0, -3.41, 0.13], [0, -0.03, -2.89]]}, {"site": "As", "mean": -3.27, "tensor": [[-3.56, 0, 0], [0, -3.11, -0.29], [0, -0.24, -3.14]]}]}, "structure": {"cell": {"a": 4.596, "b": 18.399, "c": 7.204}, "sites": [["Ba", "4a", 0, 0.1913, 0], ["Ca", "4a", 0, 0.0203, 0.2775], ["Mg", "4a", 0, 0.4113, 0.117], ["Sb", "4a", 0, 0.1648, 0.511], ["As", "4a", 0, 0.4478, 0.4893]], "relaxed_in": "r²SCAN+rVV10", "starting_structure": "a calculated one from the Open Quantum Materials Database"}, "ground_state": {"method": "r²SCAN+rVV10", "program": "dft", "energy_above_hull_meV_per_atom": 8, "magnetic_order": "none"}, "notes_on_the_results": {"notes": ["Those differ slightly, which adds to the error of any difference between the runs, and can by itself fail a check.", "The field's k-mesh was a little too coarse. So HSE06's response is corrected by two thirds of the change that r²SCAN shows from that mesh to a converged one, since HSE06's electronic permittivity changed by about that share in our tests. Uncorrected, the mean electronic permittivity is 8.13.", "Where the gap without exact exchange is narrow or closed, as it is here, HSE06's electronic permittivity can be far off."]}, "run_times": {"this_property": ["HSE06 single point (10 atoms, 36 k-points): 16 s on 16 vCPUs (AMD EPYC).", "HSE06 DFPT permittivity and Born charges with their ground state (10 atoms, 36 k-points): 20 min on 32 vCPUs (Intel Xeon).", "r²SCAN DFPT permittivity and Born charges with their ground state (10 atoms, 36 k-points): 1.8 min on 16 vCPUs (Intel Xeon).", "r²SCAN DFPT permittivity and Born charges with their ground state (10 atoms, 120 k-points, 360-point k-mesh for the density and further k-points of its own for the field's response): 75 s on 16 vCPUs (AMD EPYC).", "Together these used 12 vCPU-hours."]}}